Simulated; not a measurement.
{"material": "amorphous SiO₂/largely crystalline HfO₂ with an oxide layer of 50% Ba and 50% V", "family": "dipole layers between amorphous silica and largely crystalline hafnia", "design": {"dopant": "Ba", "codopant": "V", "share": 50}, "added_cations_1e14_per_cm2": {"Ba": 3.63, "V": 3.63}, "method": "Learned potentials made this structure. NEP89 quenched the two films, and PET-MAD relaxed them, and then, with every mass set to 25 u, melted the middle of the stack at 5000 K, held it at 3200 K for 4.5 ps, cooled it to 1400 K in 9 ps and then to 100 K, and relaxed it. r²SCAN at 500 eV (PAW, Γ point, dipole correction) then relaxed it for up to 12 steps, towards 0.12 eV/Å. Atoms tagged 0 stayed where the potentials put them, and those tagged 2 moved as one body. The undoped stacks' and crystalline oxides' values were calculated beforehand in the DFT code, with the same PAW files. A threshold shift is the vacuum step of a blank, which is the same stack with a layer of HfO₂, less this stack's.", "check_against_measurements": "This method missed its check: for six elements, differences between mean shifts were 0.32 V off, where 0.25 was allowed and predicting no change gives 0.44. That supports a large change's direction, and not its size. The other quantities are unchecked. No measured shift was compared for Ba. No measured shift was compared for V.", "limits": "There is no silicon channel, gate metal or fixed charge, and the layer was put at the interface by hand. The potentials have no explicit long-range electrostatics. PET-MAD's energies favour large dipoles more than r²SCAN's do, so it probably exaggerates differences between layers. The slab's free faces can set its gap. The melt's height is fixed by an assumed volume for each oxide, which the added thickness mostly repeats.", "note": "This is one small glass. Its step scatters from glass to glass by 0.6 to 1.2 V, depending on the layer, so only the mean of many is a prediction. A state's shares are as the DFT code divides it among the atoms, and another division would give other shares.", "zero_of_the_shifts": "The blank only adds HfO₂ to HfO₂, which should shift nothing, yet its vacuum step lies 0.26 ± 0.05 V from that of the stack with no layer, for an unknown cause. So the zero of these shifts is unsure by about that much, and those from the blank were mostly more negative than the measured ones.", "threshold_shift_of_all_cells_V": {"mean": -0.621, "standard_error": 0.083, "cells": 127, "mean_from_the_stack_with_no_layer": -0.362}, "r2SCAN": {"vacuum_step_hafnia_less_silica_eV": 1.114, "slab_gap_eV": 2.337, "highest_filled_state_shares": {"O": 0.94, "Si": 0.0, "Hf": 0.04, "V": 0.0, "Ba": 0.02}, "lowest_empty_state_shares": {"O": 0.28, "Si": 0.01, "Hf": 0.02, "V": 0.69, "Ba": 0.01}, "threshold_shift_V": -2.722, "largest_force_left_eV_per_angstrom": 1.066, "dopants": {"Ba": {"effective_coordination_number": 4.79, "oxygen_bond_angstrom": 2.609, "share_of_its_oxygens_on_Si": 0.11, "share_of_its_oxygens_on_Hf": 0.56}, "V": {"effective_coordination_number": 3.73, "oxygen_bond_angstrom": 1.707, "share_of_its_oxygens_on_Si": 0.06, "share_of_its_oxygens_on_Hf": 0.5}}, "Si_O_Si_bridges": 47, "oxygens_on_one_Si": 2, "O_O_bonds": 0}, "structure_from_the_learned_potentials": {"cell_angstrom": [10.5, 10.5, 30.0], "elements": "O O O Si O Si O Si O O O Si Si O Si O Si O O Si O O O Si Si O O O Si Si O Si O Si O Si O Si O Si O O Si O Si O O O O Si O O O O O O O O O O Si O Si O Si O O O O O Si O Hf Hf O Hf O O O O O O Hf O Hf Hf O Hf O Hf O O O O O Hf Hf Hf O O Hf O Hf O O O O Hf Hf O O O Hf O O O Hf O O Hf O O O Hf O O O O O O Hf O Hf O O O Hf O O Hf O O Hf O O O V O V O O O O O V O O O O Ba O O Ba V Ba Ba", "tags": "1110100110100011111010010000001110010101011001001011010100111100100011102221121221221211112211121112121211212121221211222122212121112122121212211111111111111111111111", "positions_angstrom": [[2.548, 5.748, 10.041], [4.198, 1.806, 12.272], [4.407, 0.821, 9.941], [3.048, 6.274, 8.583], [5.736, 6.111, 10.166], [3.704, 4.766, 6.118], [3.866, 1.414, 7.628], [4.5, 0.285, 12.839], [7.347, 7.558, 17.316], [5.513, 8.206, 5.503], [6.553, 4.877, 12.258], [8.765, 9.824, 6.436], [5.03, 0.634, 8.445], [2.208, 0.648, 5.679], [2.079, 9.159, 11.696], [5.788, 10.081, 12.107], [5.658, 7.358, 9.112], [8.239, 8.834, 11.726], [8.54, 1.554, 9.928], [8.962, 6.721, 6.627], [4.064, 5.612, 12.217], [8.94, 5.704, 7.907], [10.147, 10.12, 5.591], [2.559, 6.059, 11.654], [7.987, 1.631, 8.422], [7.657, 6.452, 5.656], [0.04, 3.918, 9.064], [5.44, 9.821, 7.554], [5.764, 9.775, 5.946], [8.961, 4.293, 8.703], [3.079, 9.996, 12.678], [6.614, 8.797, 11.554], [0.82, 1.414, 9.19], [3.611, 1.467, 6.028], [2.461, 5.691, 5.515], [5.539, 6.076, 11.786], [8.666, 0.412, 7.626], [9.084, 1.915, 11.382], [1.766, 6.825, 7.762], [0.867, 10.295, 9.212], [6.324, 6.992, 7.7], [7.95, 4.338, 9.998], [4.1, 2.251, 10.701], [6.371, 1.542, 8.495], [6.106, 6.777, 6.095], [9.377, 0.578, 12.206], [8.414, 3.063, 7.773], [5.112, 5.533, 5.692], [2.06, 9.798, 10.21], [1.471, 6.856, 6.153], [6.282, 8.617, 9.952], [10.026, 9.702, 9.953], [4.819, 0.511, 5.351], [1.402, 5.521, 12.572], [8.879, 8.308, 7.032], [5.461, 3.203, 10.549], [3.632, 4.993, 7.738], [3.628, 3.132, 5.705], [2.686, 7.692, 11.749], [0.002, 2.748, 11.337], [9.65, 9.615, 11.54], [6.048, 7.498, 12.358], [1.202, 9.896, 6.098], [1.726, 8.403, 5.618], [6.9, 3.765, 11.107], [1.096, 9.805, 7.702], [4.09, 7.516, 8.781], [7.354, 10.024, 5.619], [7.854, 2.769, 12.049], [2.594, 2.898, 10.348], [0.95, 2.833, 9.96], [10.402, 6.494, 5.885], [4.102, 9.393, 24.215], [9.359, 9.388, 24.227], [5.249, 0.64, 24.649], [2.935, 9.38, 20.478], [8.808, 0.844, 16.595], [0.322, 2.388, 22.83], [7.661, 8.859, 15.197], [5.574, 5.892, 22.83], [5.245, 4.143, 24.644], [4.203, 0.642, 20.852], [4.098, 5.89, 24.214], [8.105, 2.388, 22.644], [5.568, 0.65, 19.422], [1.44, 0.64, 23.112], [6.906, 4.044, 20.982], [0.289, 7.581, 18.71], [8.753, 6.344, 15.089], [8.276, 5.926, 20.45], [0.325, 9.39, 22.832], [8.1, 5.892, 22.643], [9.384, 9.243, 18.431], [9.435, 4.077, 20.73], [1.636, 4.184, 21.028], [1.435, 7.639, 23.108], [5.728, 3.94, 19.26], [2.945, 2.35, 20.457], [4.224, 7.458, 20.54], [2.809, 0.645, 24.588], [7.87, 9.644, 17.167], [0.002, 7.635, 24.642], [2.862, 5.968, 20.568], [5.244, 7.641, 24.645], [4.478, 9.442, 19.015], [6.934, 0.652, 21.022], [8.063, 0.641, 24.605], [5.718, 7.756, 19.274], [4.099, 2.39, 24.217], [4.429, 2.281, 18.973], [2.848, 5.887, 22.625], [5.972, 6.278, 15.264], [1.436, 4.138, 23.11], [2.854, 9.401, 22.627], [3.199, 0.554, 16.517], [5.58, 9.393, 22.835], [8.33, 2.336, 20.522], [6.967, 2.292, 19.012], [2.805, 4.142, 24.583], [9.357, 2.386, 24.227], [0.32, 5.887, 22.827], [9.463, 7.687, 20.528], [8.059, 7.641, 24.6], [6.69, 4.141, 23.126], [0.002, 4.137, 24.644], [9.476, 2.996, 18.269], [2.852, 2.388, 22.626], [1.762, 0.638, 20.91], [2.806, 7.642, 24.577], [9.439, 0.709, 20.331], [8.491, 9.448, 20.494], [6.956, 7.707, 20.951], [9.354, 5.886, 24.226], [1.665, 2.727, 18.948], [8.059, 4.14, 24.6], [8.109, 9.398, 22.644], [0.384, 4.25, 19.324], [0.006, 0.637, 24.647], [1.72, 7.64, 21.072], [6.694, 0.642, 23.129], [6.986, 9.504, 19.053], [5.579, 2.39, 22.836], [6.689, 7.641, 23.127], [1.628, 5.878, 18.967], [4.914, 0.585, 14.362], [7.886, 3.397, 15.712], [9.07, 2.58, 16.61], [10.47, 2.846, 15.75], [7.462, 7.211, 15.633], [3.437, 5.43, 15.621], [4.125, 4.355, 20.367], [4.241, 8.718, 15.694], [0.526, 9.084, 12.278], [5.348, 4.334, 17.182], [4.763, 5.816, 16.533], [9.551, 5.806, 18.852], [6.617, 5.838, 19.202], [4.446, 6.858, 17.806], [5.976, 0.174, 17.016], [0.809, 0.605, 17.939], [1.717, 9.023, 18.945], [0.396, 7.624, 16.799], [9.922, 4.451, 13.854], [4.554, 10.298, 16.017], [5.538, 3.203, 14.827], [1.943, 7.563, 15.095]]}, "structure_after_r2SCAN": {"cell_angstrom": [10.5, 10.5, 30.0], "elements": "O O O Si O Si O Si O O O Si Si O Si O Si O O Si O O O Si Si O O O Si Si O Si O Si O Si O Si O Si O O Si O Si O O O O Si O O O O O O O O O O Si O Si O Si O O O O O Si O Hf Hf O Hf O O O O O O Hf O Hf Hf O Hf O Hf O O O O O Hf Hf Hf O O Hf O Hf O O O O Hf Hf O O O Hf O O O Hf O O Hf O O O Hf O O O O O O Hf O Hf O O O Hf O O Hf O O Hf O O O V O V O O O O O V O O O O Ba O O Ba V Ba Ba", "tags": "1110100110100011111010010000001110010101011001001011010100111100100011102221121221221211112211121112121211212121221211222122212121112122121212211111111111111111111111", "positions_angstrom": [[2.545, 5.692, 9.99], [4.162, 1.709, 12.315], [4.404, 0.798, 9.932], [3.048, 6.274, 8.583], [5.755, 6.11, 10.157], [3.704, 4.766, 6.118], [3.866, 1.414, 7.628], [4.367, 0.18, 12.923], [7.365, 7.562, 16.693], [5.513, 8.206, 5.503], [6.577, 4.865, 12.228], [8.765, 9.824, 6.436], [5.03, 0.634, 8.445], [2.208, 0.648, 5.679], [2.025, 9.118, 11.618], [5.674, 10.039, 12.134], [5.656, 7.357, 9.124], [8.175, 8.864, 11.653], [8.545, 1.552, 9.922], [8.962, 6.721, 6.627], [4.06, 5.598, 12.143], [8.94, 5.704, 7.907], [10.147, 10.12, 5.591], [2.587, 6.064, 11.586], [7.987, 1.631, 8.422], [7.657, 6.452, 5.656], [0.04, 3.918, 9.064], [5.44, 9.821, 7.554], [5.764, 9.775, 5.946], [8.961, 4.293, 8.703], [2.924, 9.95, 12.671], [6.545, 8.806, 11.564], [0.811, 1.442, 9.147], [3.611, 1.467, 6.028], [2.461, 5.691, 5.515], [5.555, 6.046, 11.788], [8.666, 0.412, 7.626], [9.1, 1.902, 11.385], [1.766, 6.825, 7.762], [0.834, 10.326, 9.194], [6.324, 6.992, 7.7], [7.948, 4.316, 9.993], [4.102, 2.192, 10.763], [6.371, 1.542, 8.495], [6.106, 6.777, 6.095], [9.4, 0.548, 12.177], [8.414, 3.063, 7.773], [5.112, 5.533, 5.692], [2.025, 9.824, 10.17], [1.471, 6.856, 6.153], [6.222, 8.645, 9.948], [9.984, 9.726, 9.894], [4.819, 0.511, 5.351], [1.375, 5.587, 12.437], [8.879, 8.308, 7.032], [5.463, 3.143, 10.602], [3.632, 4.993, 7.738], [3.628, 3.132, 5.705], [2.724, 7.696, 11.588], [0.012, 2.736, 11.324], [9.601, 9.593, 11.48], [6.044, 7.478, 12.347], [1.202, 9.896, 6.098], [1.726, 8.403, 5.618], [6.907, 3.732, 11.125], [1.096, 9.805, 7.702], [4.09, 7.516, 8.781], [7.354, 10.024, 5.619], [7.87, 2.739, 12.046], [2.599, 2.855, 10.374], [0.962, 2.835, 9.965], [10.402, 6.494, 5.885], [3.924, 9.386, 23.748], [9.181, 9.381, 23.76], [5.071, 0.633, 24.182], [2.713, 9.357, 19.982], [8.642, 0.846, 16.066], [0.145, 2.381, 22.364], [7.187, 9.082, 14.729], [5.397, 5.885, 22.363], [5.067, 4.136, 24.178], [4.031, 0.499, 20.234], [3.92, 5.883, 23.748], [7.927, 2.382, 22.178], [5.479, 0.673, 18.888], [1.262, 0.633, 22.646], [6.754, 4.076, 20.506], [0.047, 7.52, 18.263], [8.442, 6.71, 14.202], [8.117, 5.889, 20.016], [0.148, 9.383, 22.365], [7.922, 5.885, 22.177], [9.196, 9.224, 17.964], [9.295, 4.012, 20.257], [1.503, 4.194, 20.557], [1.257, 7.632, 22.642], [5.568, 3.993, 18.797], [2.822, 2.334, 20.001], [4.038, 7.618, 20.091], [2.631, 0.638, 24.121], [7.674, 9.662, 16.7], [-0.176, 7.628, 24.176], [2.707, 5.988, 20.102], [5.067, 7.634, 24.179], [4.268, 9.465, 18.144], [6.753, 0.647, 20.531], [7.885, 0.634, 24.139], [5.551, 7.707, 18.839], [3.922, 2.383, 23.75], [4.316, 2.31, 18.529], [2.67, 5.88, 22.159], [5.752, 6.258, 14.869], [1.258, 4.131, 22.643], [2.676, 9.394, 22.161], [2.73, -0.085, 16.239], [5.402, 9.386, 22.369], [8.147, 2.328, 20.098], [6.84, 2.356, 18.52], [2.628, 4.134, 24.117], [9.179, 2.379, 23.76], [0.142, 5.88, 22.36], [9.269, 7.673, 20.075], [7.882, 7.634, 24.134], [6.512, 4.134, 22.66], [-0.176, 4.13, 24.178], [9.494, 2.985, 17.711], [2.675, 2.381, 22.16], [1.586, 0.633, 20.396], [2.628, 7.635, 24.111], [9.245, 0.697, 19.864], [8.299, 9.422, 20.042], [6.77, 7.675, 20.504], [9.176, 5.879, 23.759], [1.594, 2.743, 18.484], [7.881, 4.132, 24.134], [7.931, 9.391, 22.178], [0.259, 4.238, 18.878], [-0.172, 0.63, 24.181], [1.532, 7.628, 20.592], [6.517, 0.634, 22.663], [6.783, 9.418, 18.599], [5.401, 2.384, 22.37], [6.512, 7.634, 22.66], [1.462, 5.87, 18.526], [4.634, 0.29, 14.477], [8.094, 3.549, 15.267], [9.167, 2.523, 16.074], [10.57, 2.652, 15.212], [7.172, 7.366, 15.003], [3.097, 5.618, 15.294], [3.993, 4.391, 19.924], [4.318, 8.365, 15.688], [0.462, 8.969, 12.163], [5.076, 4.324, 16.745], [4.506, 5.836, 16.094], [9.38, 5.754, 18.44], [6.51, 5.876, 18.697], [4.261, 6.661, 17.574], [5.893, 0.397, 16.716], [0.558, 0.599, 17.705], [1.537, 8.938, 18.432], [0.124, 7.356, 16.349], [9.992, 4.733, 13.731], [4.272, 9.898, 16.244], [5.762, 2.503, 15.138], [1.797, 7.967, 14.831]]}, "run_times": ["melt and quench of 2 cells with the learned potential PET-MAD, 64 runs (166 atoms): 2,913 to 5,235 s each on 4 vCPUs (AMD EPYC, Intel Xeon).", "r²SCAN relaxation, 128 runs (166 atoms): 122 to 1,188 s each on 16 vCPUs (AMD EPYC, Intel Xeon).", "HSE06 single point, 4 runs (166 atoms): 581 to 1,053 s each on 16 vCPUs (AMD EPYC)."]}